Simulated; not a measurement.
{"formula": "Zr6Al2P", "space_group": "P-62m", "property": "optical response and colour of a metal", "method": {"name": "r²SCAN", "program": "dft", "known_error": "In our tests on 21 metals, its reflectance near 633 nm missed the measured one by 4 percentage points in the median, but by 19 to 28 in copper, TiN and AuAl₂, and in an earlier test by 38 in VN."}, "notes": ["The spectrum is that of independent particles, without local fields or spin–orbit coupling. The free electrons' damping isn't calculated, but taken as 0.1 eV. The transitions between bands are smeared by 0.1 eV, and their lifetimes, which would smooth peaks and dips, are left out.", "A reflectance is a flat surface's at normal incidence, and the colour is that of its mirror reflection in daylight. They and ε are means over polarisations. The film is free-standing and has that mean ε, and the sunlight is AM1.5G. The sphere is far smaller than the wavelength, and a value for a range is a mean over photon energy. The dip is the lowest clear local minimum from 390 to 750 nm, and its place is only rough.", "The lowest plasmon is taken as the first energy at which ε₁ rises through zero with an ε₂ under 2, or under 5 if that zero is sharp. The strongest peak of energy loss can lie far higher. Over 8 eV ε₁ often grazes zero, so the plasmon can be many eV wide, and another zero could have counted. Its energy hasn't been tested against measurement."], "values": {"unscreened_plasma_energy_of_free_electrons_eV": 2.93, "least_unscreened_plasma_energy_over_polarisations_eV": 2.03, "polarisation_of_plasmon_and_onset": "along c", "lowest_plasmon_eV": 16.71, "interband_onset_eV": null, "reflectance_percent": {"450 nm": 41, "550 nm": 48, "633 nm": 57, "650 nm": 57}, "permittivity_at_633_nm": {"ε1": -4.6, "ε2": 19}, "dip_in_reflectance": {"wavelength_nm": 480, "reflectance_percent": 40}, "interband_ε2": {"0.5 eV": 43, "0.75 eV": 29, "1 eV": 37, "1.25 eV": 31, "1.5 eV": 32, "2 eV": 18, "3 eV": 12, "5 eV": 8.7}, "plasmonic_quality_−ε1/ε2_at_633_nm": 0.24, "colour_CIELAB": {"L*": 76, "a*": 5, "b*": 10, "C*": 11}, "sunlight_absorbed_by_an_opaque_piece_percent": 45, "daylight_through_a_10_nm_film_percent": 32, "width_of_hyperbolic_range_eV": 0.0, "absorption_of_a_small_sphere_in_water_um2_per_um3": {"400 to 700 nm": 18, "700 to 1350 nm": 4.7}, "mean_interband_ε2_from_800_to_2500_nm": 34}, "structure": {"cell": {"a": 7.582, "c": 3.7}, "sites": [["Zr", "3f", 0.2543, 0, 0], ["Zr", "3g", 0.6051, 0, 0.5], ["Al", "2c", "1/3", "2/3", 0], ["P", "1b", 0, 0, 0.5]], "relaxed_in": "r²SCAN", "starting_structure": "a calculated one from the Alexandria database"}, "ground_state": {"method": "r²SCAN", "program": "dft", "energy_above_hull_meV_per_atom": 15, "magnetic_order": "none"}, "notes_on_the_results": {"notes": ["The free electrons' plasma energy is 2.93 eV (2.0 across c and 4.2 along c). The plasmon is given for light polarised along c, where the crystal conducts best. That polarisation's ε₁ first rises through zero at 0.86 eV, but with an ε₂ of 26 that is too damped to count as a plasmon. The lowest zero that is sharp, or has little loss, is the plasmon at 16.71 eV. By axis, the lowest plasmons are: 6.13 eV (a zero at 0.31 eV is too damped) across c and none under 8 eV (a zero at 0.86 eV is too damped) along c.", "For light polarised along c, the ε₂ of the transitions between bands is already over 1 at 0.3 eV, the lowest energy that is looked at, so no onset is given. A clear window, in which it stays under 1 just above the plasmon, is looked for only where the plasmon lies under 5 eV.", "At 633 nm, by axis, ε is −6.4 + 22i across c and −1.1 + 15i along c. Depending on the polarisation, it reflects 61% across c and 50% along c, a contrast of 11 points.", "The absorption of a small sphere of it in water has no strong, clear peak between 0.5 and 5 eV, but rises to 60 μm² per μm³ by 5 eV. The sphere's plasmon needs ε₁ near −3.5 and a small ε₂.", "From 0.32 eV to 0.86 eV, ε₁ is negative for one polarisation and positive for another, and that is the widest of several such stretches. But to count as hyperbolic it has to be larger in size than ε₂ in both, and no such range is 0.05 eV wide. Within that stretch it comes nearest at 0.74 eV, where ε is 18 + 34i across c and −14 + 25i along c."]}, "run_times": {"this_property": ["r²SCAN single point with independent-particle optics (9 atoms, 432 k-points, 126 bands, k·p interpolation between the k-points): 69 s on 4 vCPUs (AMD EPYC)."]}}